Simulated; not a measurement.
{"step": "SiH2F2* → SiHF2* + H*", "face": "Rh(111)", "about": "Part of a network of reactions for the thermal atomic layer deposition of Rh on itself. The slab was cut from the crystal at rev-vdW-DF2's lattice (a = 3.811 Å), and is 6.6 Å thick, with its lowest 50% of atoms held. In rev-vdW-DF2's tests of this slab with Cl, CO and an adatom, a finer k-mesh than the energies' moved an energy of adsorption by up to 0.01 eV (0.6%), a wider cell (where the site was the same) by 0.04 eV (2.1%), and more held layers by 0.06 eV (3.0%), where the percentages are of those energies' mean size. The clean slab has no moment in rev-vdW-DF2, but r²SCAN+rVV10 has a magnetic state that is 3 meV an atom lower, which isn't used.", "method": "Plane-wave PAW DFT in our DFT code. rev-vdW-DF2 made the structures and vibrations, from starts that learned potentials proposed, and r²SCAN+rVV10, optB88-vdW and RPBE are single points on those structures. optB88-vdW is close kin to rev-vdW-DF2, so their agreement shows little, and RPBE has no dispersion, so it binds large fragments too weakly. A star marks what is adsorbed. Each fragment is alone in its cell on a clean face, where a film that grows is crowded and rough. Energies are electronic, with no zero-point energy unless they say so. The slab is Rh64, with its lowest 32 atoms held, in a cell of 1.01 nm² by 25 Å, with a dipole correction. Its k-mesh is 2×2 shifted for structures and 3×3 shifted for energies, which are extrapolated from a Gaussian smearing of 0.2 eV. Each energy had a search for lower electronic states. rev-vdW-DF2's also tested for a magnet, and the other methods have spin only where it found one. Wavenumbers are with the slab held still, so by the reduced mass the stretch of a bond to one of its atoms is too low, by up to about half where that atom is much the lighter. Reactants and products are each at their lowest found, and apart, from runs that aren't among those timed here. For a metal complex that any cycle doses, a whole silane, H2, O2, O3 and N2O, that is only among the forms in which it lands from the gas. Free molecules and solids were relaxed in rev-vdW-DF2 too, in cells and meshes of their own, and each method has one cutoff for them and the slab. Atoms count as bonded within 1.22 times the sum of their covalent radii plus 0.1 Å, and hollows of different stacking aren't told apart.", "search": "The learned potential PET-MAD began 18 scans and 40 guesses with the bonds half made, and refined the lowest, which it also tried at 24 other places. Another learned potential climbed from 32 copies of the lowest tops. DFT tried 2 of the lowest paths, and a lower one may exist. Moves between sites and conformers are taken to be faster than the step. One calculator jumped between all these structures, which is the likely cause of any warning on its trajectory's energy.", "known_errors": ["Against 15 barriers of small molecules on Ru, Rh, Ir and NiAl, derived from measurements (three are those of functionals that match molecular beams, one of them RPBE), the mean absolute error was 0.41 eV (46% of the mean size) in rev-vdW-DF2, 0.50 (55%) in r²SCAN+rVV10, 0.35 (39%) in optB88-vdW and 0.16 (18%) in RPBE. On average rev-vdW-DF2 put the 7 from the gas 0.56 eV (77%) too low, the 5 splittings on the surface 0.29 eV (31%) too low and the 3 recombinations 0.28 eV (22%) too high. In rev-vdW-DF2, 29 differences between them of over 0.2 eV (0.87 on average) were 58% off, and 86% had the right sign. So rev-vdW-DF2 missed our pass mark (0.2 eV and 25%, with differences under 50% off and 85% right in sign). RPBE met it. Trends between faces are barely tested. No measured case had a halogen, a precursor or a large ligand, or was on Mo or a silicide.", "A random 162 steps were searched again on PET-MAD alone, about three times as hard and from another seed. In rev-vdW-DF2 its top was over 0.1 eV lower (about 14% of a typical barrier) in 24, and that much higher in 11. Only 10 of the lower ones were converged saddles that lead to the products, and those were at most 0.5 eV lower.", "As a test of the program alone, VASP made r²SCAN+rVV10 single points on the same structures for 1099 steps of smaller fragments without spin. Its barriers differed from our DFT code's by a mean 0.004 eV (0.6% of their mean size), and by at most 0.03."], "outcome": "In DFT a rough band between a minimum of the reactants and one of the products showed no saddle above both, so the top is the highest minimum on it.", "top_above_the_free_molecule_eV": {"rev-vdW-DF2": -0.17, "r²SCAN+rVV10": -0.25, "optB88-vdW": -0.25, "RPBE": 0.09, "range": "0.34 eV, 179% of their mean size (0.08 eV without RPBE)", "signs": "differ, but only by RPBE's"}, "rates": {"about": "By transition-state theory, at kT/h over the highest in free energy of the top and the two sides, with no tunnelling, diffusion or count of equivalent paths. Where two fragments meet, a constant is per site, and is to be multiplied by both coverages. The adsorbate's atoms vibrate harmonically on a rigid slab, with imaginary modes and those under 50 cm⁻¹ raised to that, which understates the entropy of what is loosely bound.", "°C": [200, 300, 400], "backward": {"rev-vdW-DF2_zero_point_change_to_the_top_eV": 0.07, "rev-vdW-DF2_prefactor_over_the_top_at_300_°C_per_s": "3.4e+14", "log10_rate_constant_per_s": {"rev-vdW-DF2": [-1.5, 1.4, 3.4], "r²SCAN+rVV10": [-4.2, -0.9, 1.5], "optB88-vdW": [-0.2, 2.4, 4.3], "RPBE": [2.8, 5.0, 6.5], "range": [7.0, 5.9, 5.0], "range_without_RPBE": [4.0, 3.3, 2.8]}}}, "in_rev-vdW-DF2": {"apart": {"SiHF2*": "Si to 1 Rh", "H*": "H to 3 Rh"}, "along_the_path": {"before": {"eV_against_the_top_on_the_structures_mesh": 0.0, "parting_Si2–H4_Å": 1.48, "bonded": "no bond to the slab"}, "top": {"eV_against_the_top_on_the_structures_mesh": 0.0, "parting_Si2–H4_Å": 1.48, "bonded": "no bond to the slab"}, "after": {"eV_against_the_top_on_the_structures_mesh": -1.42, "parting_Si2–H4_Å": 2.77, "bonded": "Si to 1 Rh; H to 3 Rh"}}, "at_the_top": {"bonds_to_the_slab_Å": "none, and the nearest contact is 3.42 Å", "own_bonds_Å": {"F1–Si2": 1.6, "Si2–H3": 1.48, "Si2–H4": 1.48, "Si2–F5": 1.6}, "bader_charge_e": -0.04, "bader_charges_e": {"F1": -0.87, "Si2": 3.0, "H3": -0.65, "H4": -0.65, "F5": -0.87}, "work_function_eV": {"clean": 5.43, "with_it": 4.84}, "largest_move_of_a_slab_atom_Å": 0.01, "wavenumbers_cm-1": "37i 10i 15 19 40 43 297 679 705 820 860 926 955 2226 2239", "structure_Å": "F1 0.00 0.00 3.20; Si2 -1.31 -0.08 4.11; H3 -1.17 0.88 5.22; H4 -1.51 -1.49 4.53; F5 -2.57 0.36 3.23"}}, "notes": ["SiH2F2* has no energy, as it relaxed to SiHF2* + H*."], "doubts": ["Some of these results are doubtful; see the notes after them."], "notes_on_the_results": {"doubts": ["On PET-MAD the molecule broke as it landed in 99 of 112 tries, so it probably also has a faster way to split than this one."]}, "run_times": ["a search for a fragment's poses with the learned potential PET-MAD (69 atoms): 1,060 s on 16 vCPUs (Intel Xeon).", "a search for a step's saddles with the learned potential PET-MAD (69 atoms): 1,494 s on 16 vCPUs (Intel Xeon).", "rev-vdW-DF2 search for a saddle and its ends in our DFT code, with the learned potential PET-MAD choosing the steps (69 atoms): 989 s on 16 vCPUs (AMD EPYC).", "rev-vdW-DF2 relaxation of a slab in our DFT code (64 atoms): 27 s on 16 vCPUs (AMD EPYC).", "rev-vdW-DF2 single point on a slab in our DFT code, with a search for lower electronic states, 3 runs (64 to 69 atoms): 18 to 1,287 s each on 16 vCPUs (AMD EPYC, Intel Xeon).", "r²SCAN+rVV10 single point on a slab in our DFT code, with a search for lower electronic states, 2 runs (64 to 69 atoms): 101 to 195 s each on 16 vCPUs (AMD EPYC).", "optB88-vdW single point on a slab in our DFT code, with a search for lower electronic states, 2 runs (64 to 69 atoms): 40 to 68 s each on 16 vCPUs (AMD EPYC, Intel Xeon).", "RPBE single point on a slab in our DFT code, with a search for lower electronic states, 2 runs (64 to 69 atoms): 29 to 33 s each on 16 vCPUs (AMD EPYC).", "searches for saddles and their ends with a learned potential, and not DFT (69 atoms): 11 s on one shared H100.", "rev-vdW-DF2 force constants of an adsorbate by finite differences in our DFT code (69 atoms): 1,874 s on 16 vCPUs (Intel Xeon)."]}